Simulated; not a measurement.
{"property": "formation energy and charge levels of a defect in a 2D semiconductor or insulator", "host": "monolayer h-BN (honeycomb)", "formula": "BN", "defect": "an adatom of Mg", "symbol": "Mg_ad", "series": ["Adatoms on monolayer h-BN, with what is put in changing", "Monolayers with Mg as an adatom, with the host changing"], "method": "Plane-wave PAW DFT in our DFT code, on a free-standing monolayer that repeats only in its plane, with no symmetry and no vibrations. r²SCAN+rVV10 made 76 rough relaxations in a cell of 50 sites at one k-point, from different sites, remade bonds, random moves and net spins, and from the lowest neutral shapes among 120 relaxations in the learned potential PET-MAD and in another. r²SCAN+rVV10 relaxed the lowest few at each charge in the main cell of 162 sites at Γ, and HSE06, which has no dispersion here, relaxed the lowest few of those, and each charge's shape at the next. r²SCAN+rVV10 also tried HSE06's lowest. rev-vdW-DF2 relaxed only r²SCAN+rVV10's lowest, or failing that HSE06's. Each of these three functionals has its own lattice, which is held. Forces were brought under 0.025 eV/Å. The charges from −2 to +2 were tried. The screened hybrid is a single point on HSE06's structure. It is r²SCAN with a share of exact exchange that follows the sheet's calculated screening, from 18% at short range to 100% at long range. Spin–orbit coupling is only in the values that name it, which are single points with any moment along the normal. Each listed charge's lowest state in the main cell was tested by our DFT code's search for lower electronic states. A charged cell is corrected to a lone defect by our own form of the dielectric-slab correction (after Komsa and others, Phys. Rev. X 4, 031044), with r²SCAN+rVV10's static polarisabilities and the far atoms' potentials.", "lab_check_and_known_error": "This kind missed its lab check for levels, sites and ionisation energies, and passed it for the type of doping. The levels were measured by tunnelling in Mo and W dichalcogenides on substrates, while these sheets are free, and are themselves uncertain by 0.1 to 0.35 eV. With spin–orbit shifts added, HSE06's one-electron levels missed 21 measured depths by 0.30 eV on average (14% of the gap, against a mark of 10%), mostly by being shallower, and ordered 87% of clearly different pairs rightly. Its charge transition levels missed 12 by 0.29 eV (15%), the screened hybrid's by 0.27 (14%), and both ordered only 55% rightly. HSE06 had the measured type of doping in 24 of 26 cases, and the site, shape or spin in 10 of 14, some of them measured on thicker crystals, and two hosts' ionisation energies missed by 3% on average. Before doubtful measurements were set aside those were 25 of 29, 10 of 15 and, for three hosts, 6%. No formation energy was checked against a measurement. In r²SCAN+rVV10, and mostly in Mo and W dichalcogenides, a cell about twice as large moved formation energies and levels by 0.02 eV on average (under 1% of the mean energy or gap), though a shallow carrier's can move by 0.2. In that functional VASP repeated 49 formation energies to 0.02 eV on average (0.7% of their mean size), and 99 levels to under 0.01 eV (0.3% of the gap). In 59 cases from across this kind, a search with three times the starts found an HSE06 state that was over 0.1 eV lower (4% of a typical gap) at 10 of 195 charges, by up to 0.85 eV, though at none in a Mo or W dichalcogenide.", "definitions": "A defect counts as named while its guests stay near their sites and no other atom leaves its own by most of a bond. Other defects of the same atoms, such as swaps, weren't searched in full. Charge transition levels are thermodynamic, between the lowest shapes and spins found at each charge, and include the weakly screened energy of charging a sheet in vacuum. Of the band gaps, only the screened hybrid's and G₀W₀'s have that energy too, so a level just beyond another method's edge (a negative depth) can be inside a free sheet's gap. The screened hybrid's depths can be a few tenths of an eV too large, as its gap is mostly wider than G₀W₀'s and lacks spin–orbit coupling. A substrate or a dielectric would narrow the gap, and make donors and acceptors shallower. A carrier spreads over the cell if its mean weight on the outer half of the atoms is over 60% of that on all. A charge that is only such a carrier isn't counted, and a method that doesn't hold a charge has no value for its levels. A defect that is positive at mid-gap acts as a donor, and one that is negative as an acceptor, while a neutral one may still be a deep trap. There two charges are given where a level lies within 0.1 eV, and a neutral defect's spread carrier counts as given up. The screening length is 2π times the in-plane polarisability. One-electron levels are Kohn–Sham eigenvalues above that method's valence band, aligned by the far atoms with no charge correction. They're among the ten bands on either side of the last filled one, less those that spread over the cell. Without spin or spin–orbit coupling each holds two electrons. HSE06's solid reservoirs have r²SCAN+rVV10's cells, which are scaled to its own minimum unless they hold layers, chains or molecules. In a limit that is rich in one of the host's elements, the monolayer sets the other's, and no further compound is considered. A method in which the monolayer is unstable against its elements has no such limits. Heights count from the bent sheet, and nearest atoms are in Å from the defect's middle, with z along the normal. Moments are Hirshfeld's. A small v is a vacancy.", "notes": ["The bottom of this sheet's conduction band is a weakly bound state near the vacuum level, so depths from it are less sure.", "Mg_ad(0) has its shortest bond at 3.80 Å in r²SCAN+rVV10, which has dispersion, against HSE06's 4.18.", "In HSE06 the level to the charge +2 lies well inside the valence band, and isn't listed.", "At the charge -1, HSE06 didn't hold a further electron at the defect.", "At the charge -2, HSE06 didn't hold a further electron at the defect."], "host_values": {"lattice_constants_Å": {"HSE06": [2.495], "r²SCAN+rVV10": [2.499], "rev-vdW-DF2": [2.509]}, "bonds_in_HSE06_Å": {"B–N": [1.44]}, "band_gap_eV": {"HSE06": 5.67, "screened hybrid": 7.72, "r²SCAN+rVV10": 5.21, "rev-vdW-DF2": 4.36, "r²SCAN+rVV10 with spin–orbit coupling": 5.21, "G₀W₀ from r²SCAN, on HSE06's structure": 7.34}, "valence_band_from_the_vacuum_eV": {"HSE06": -6.57, "screened hybrid": -7.85, "r²SCAN+rVV10": -6.04, "rev-vdW-DF2": -5.97, "r²SCAN+rVV10 with spin–orbit coupling": -6.04}, "static_screening_length_in_r²SCAN+rVV10_Å": 8.6, "formation_energy_eV_per_formula_unit": {"HSE06": -2.67, "r²SCAN+rVV10": -2.69, "rev-vdW-DF2": -2.55}}, "formation_energy_when_neutral_eV": {"from hcp Mg": {"HSE06": 1.5, "r²SCAN+rVV10": 1.68, "rev-vdW-DF2": 1.22}}, "energy_released_as_the_free_neutral_atom_joins_the_sheet_eV": {"HSE06": 0.02, "r²SCAN+rVV10": 0.14, "rev-vdW-DF2": 0.15}, "charge_with_the_Fermi_level_at_mid_gap": {"HSE06": "0", "screened hybrid": "0", "r²SCAN+rVV10": "0", "rev-vdW-DF2": "0"}, "charges_stable_within_the_gap": {"HSE06": [1, 0], "screened hybrid": [1, 0]}, "charge_transition_levels": [{"transition": "(+1/0)", "from_the_vacuum_eV": {"HSE06": -5.44, "screened hybrid": -5.31, "r²SCAN+rVV10": -5.16, "rev-vdW-DF2": -5.63, "r²SCAN+rVV10 with spin–orbit coupling": -5.16}, "above_the_valence_band_eV": {"HSE06": 1.13, "screened hybrid": 2.53, "r²SCAN+rVV10": 0.88, "rev-vdW-DF2": 0.35, "r²SCAN+rVV10 with spin–orbit coupling": 0.88}, "below_the_conduction_band_eV": {"HSE06": 4.54, "screened hybrid": 5.19, "r²SCAN+rVV10": 4.33, "rev-vdW-DF2": 4.02, "r²SCAN+rVV10 with spin–orbit coupling": 4.33}}], "agreement_of_the_methods": "HSE06, r²SCAN+rVV10 and rev-vdW-DF2 agree on the sign of the formation energy from the elements, and span 0.46 eV, or 27% of the largest. HSE06, screened hybrid, r²SCAN+rVV10 and rev-vdW-DF2 agree on its charge at mid-gap. From the vacuum, the 4 functionals' (+1/0) levels span 0.47 eV, or 8% of HSE06's gap.", "states": [{"charge": 1, "method": "HSE06", "net_spin_μB": 1, "structure": "One Mg lies 2.09 Å from the sheet's middle plane, in a hollow, with 3 N at 2.47 Å and 3 B at 2.58 Å.", "largest_moments_μB": ["Mg 0.84"], "Bader_charges_e": ["Mg +0.98"], "one_electron_levels_in_the_gap_eV": {"HSE06": ["0.46: up, filled, 85% on Mg, 10% on N, 5% on B", "4.46 (×2): up, empty, 54% on Mg, 24% on B, 22% on N", "5.23 (×2): up, empty, 60% on B, 25% on N, 15% on Mg", "5.47: up, empty, 61% on B, 27% on N, 12% on Mg", "5.58: up, empty, 47% on B, 41% on N, 12% on Mg", "2.68: down, empty, 77% on Mg, 13% on N, 9% on B", "4.95 (×2): down, empty, 55% on B, 28% on N, 18% on Mg", "5.52: down, empty, 66% on B, 30% on N", "5.57 (×2): down, empty, 42% on B, 32% on N, 26% on Mg"], "r²SCAN+rVV10 with spin–orbit coupling": ["0.25: filled", "2.17: empty", "3.71 (×2): empty", "4.21 (×2): empty", "4.50 (×2): empty", "4.77 (×2): empty", "4.83 (×2): empty", "5.01 (×4): empty", "5.08: empty"]}, "charge_correction_eV": 0.94, "nearest_atoms": ["Mg 0.00 0.00 2.22", "N 1.24 0.71 0.21", "N -1.25 0.71 0.21", "N 0.00 -1.44 0.21", "B 0.00 1.46 0.09", "B 1.27 -0.74 0.09", "B -1.28 -0.74 0.10"]}, {"charge": 0, "method": "HSE06", "net_spin_μB": 0, "structure": "One Mg lies 4.00 Å from the sheet's middle plane, in a hollow, with 3 B at 4.18, 4.27 and 4.32 Å and 2 N at 4.20 and 4.24 Å. No covalent bond's length joins the Mg to the sheet.", "Bader_charges_e": ["Mg +0.04"], "one_electron_levels_in_the_gap_eV": {"HSE06": ["1.55: filled, 95% on Mg", "5.38 (×2): empty, 75% on Mg, 13% on N, 12% on B", "5.46: empty, 67% on Mg, 17% on N, 16% on B"], "r²SCAN+rVV10 with spin–orbit coupling": ["1.32 (×2): filled", "4.75 (×4): empty", "4.94 (×2): empty"]}, "nearest_atoms": ["Mg 0.00 0.00 3.93", "B -1.08 -0.52 -0.07", "N 0.17 -1.24 -0.07", "N -1.08 0.92 -0.06", "B 1.41 -0.52 -0.06", "B 0.17 1.64 -0.06", "N 1.41 0.92 -0.06"]}], "run_times": ["r²SCAN+rVV10 single point in our DFT code (50 atoms): 9 s on 4 vCPUs (AMD EPYC).", "r²SCAN+rVV10 rough relaxations of the search, up to eight in turn, in our DFT code, 17 runs (51 atoms): 25 to 1,996 s each on 4 vCPUs (AMD EPYC, Intel Xeon).", "relaxations with a learned potential, and not DFT (51 atoms): 5 s on one shared H100.", "relaxations with the learned potential PET-MAD, and not DFT (51 atoms): 95 s on 16 vCPUs (Intel Xeon).", "r²SCAN+rVV10 single point in our DFT code, 5 runs (162 to 163 atoms): 28 to 131 s each on 16 vCPUs (AMD EPYC, Intel Xeon).", "r²SCAN+rVV10 relaxation in our DFT code, 6 runs (163 atoms): 187 to 3,741 s each on 16 vCPUs (Intel Xeon).", "HSE06 single point in our DFT code (162 atoms): 16 s on one H200.", "HSE06 relaxation in our DFT code, 9 runs (163 atoms): 22 to 119 s each on one H100.", "HSE06 search for a lower electronic state in our DFT code, 3 runs (163 atoms): 30 to 46 s each on one H100.", "r²SCAN+rVV10 search for a lower electronic state in our DFT code, 3 runs (163 atoms): 110 to 462 s each on 16 vCPUs (AMD EPYC, Intel Xeon).", "screened hybrid single point in our DFT code (162 atoms): 33 s on one H200.", "screened hybrid single point with a search for a lower electronic state in our DFT code, 3 runs (163 atoms): 41 to 86 s each on one H100.", "rev-vdW-DF2 single point in our DFT code (162 atoms): 27 s on 16 vCPUs (AMD EPYC).", "rev-vdW-DF2 relaxation with a search for a lower electronic state in our DFT code, 3 runs (163 atoms): 108 to 225 s each on 16 vCPUs (AMD EPYC, Intel Xeon).", "r²SCAN+rVV10 spin–orbit single point in our DFT code (162 atoms): 14 s on one H200.", "r²SCAN+rVV10 spin–orbit single point with a search for a lower electronic state in our DFT code, 3 runs (163 atoms): 10 to 24 s each on one H100."]}